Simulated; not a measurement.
{"formula": "Li(H2SeO3)(HSeO3)", "space_group": "Pc", "property": "relaxed structure and ground state", "method": {"name": "optB88-vdW", "program": "VASP 6.6.1", "in_general": "The crystal is relaxed with density functional theory in VASP, a plane-wave PAW code, using optB88-vdW, a nonlocal van der Waals functional, with spin. DFT starts from a learned potential's guess (PET-MAD or PET-OMat) where that lies near the starting structure, and from the starting structure too where the guess goes far. A few collinear magnetic orders are tried wherever a moment survives, and the relaxation keeps the starting symmetry unless such an order lowers it. All this is at 0 K, for perfectly ordered crystals, without zero-point energy, spin–orbit coupling or a Hubbard U. VASP gives the energies, forces and stresses, and our own optimiser moves the atoms and the cell, with the stress corrected for the finite cutoff."}, "structure": {"cell": {"a": 5.46, "b": 7.891, "c": 7.123, "beta": 122.25}, "sites": [["Li", "2a", 0, 0.242, 0], ["H", "2a", 0.0118, 0.394, 0.6071], ["H", "2a", 0.5089, 0.2284, 0.5586], ["H", "2a", 0.9057, 0.1465, 0.3313], ["Se", "2a", 0.3383, 0.0994, 0.7787], ["Se", "2a", 0.6123, 0.3959, 0.2248], ["O", "2a", 0.0801, 0.0235, 0.5236], ["O", "2a", 0.1833, 0.278, 0.8095], ["O", "2a", 0.4113, 0.2926, 0.302], ["O", "2a", 0.593, 0.2027, 0.7201], ["O", "2a", 0.8069, 0.225, 0.1929], ["O", "2a", 0.9039, 0.4833, 0.4815]], "relaxed_in": "optB88-vdW", "starting_structure": "a measured one, of the deuterated compound, from the Crystallography Open Database", "before_relaxation": {"space_group": "Pc", "cell": {"a": 5.447, "b": 7.903, "c": 7.148, "beta": 122.41}, "sites": [["Li", "2a", 0, 0.2433, 0], ["H", "2a", 0.0133, 0.3876, 0.6077], ["H", "2a", 0.4988, 0.2275, 0.5542], ["H", "2a", 0.9005, 0.1484, 0.3247], ["Se", "2a", 0.3295, 0.1008, 0.7674], ["Se", "2a", 0.6189, 0.3946, 0.2291], ["O", "2a", 0.0779, 0.0248, 0.519], ["O", "2a", 0.1717, 0.2737, 0.7975], ["O", "2a", 0.4168, 0.2912, 0.299], ["O", "2a", 0.5755, 0.2012, 0.7121], ["O", "2a", 0.8042, 0.2299, 0.1921], ["O", "2a", 0.9005, 0.4781, 0.4757]]}}, "values": {"volume_Å3_per_atom": 10.82, "density_g_per_cm3": 3.38, "formation_energy_eV_per_atom": -1.137, "band_gap_eV": 4.18, "least_direct_gap_eV": 4.25, "magnetic_order": "none"}, "measured": ["Measured at an unlisted temperature: a = 5.447 Å, b = 7.903 Å, c = 7.148 Å and β = 122.41° (Liminga and Tellgren, Acta Crystallographica B 38, 1551, 1982; COD 2107041). That crystal had deuterium in place of hydrogen. The relaxed volume is 0.1% smaller. In the measured cell, the relaxed fractional coordinates put every atom within 0.07 Å of its measured place. One Se atom's 3 nearest O in the measured crystal lie at a mean of 1.71 Å, and in the relaxed one the same atoms lie at a mean of 1.76 Å. Either the calculation or the measurement may be at fault, since published coordinates are often much less sure than the cell."], "notes_on_the_results": {"notes": ["Relaxed Li(H₂SeO₃)(HSeO₃): space group Pc, 24 atoms in the primitive cell, 10.82 Å³ per atom, 3.38 g/cm³", "Neighbours: Li has 6 O at 2.07 to 2.22 Å [LiO₆ octahedron, angles 85 to 92°]. H1, H2 and H3 have 1 O at 1.01 to 1.04 Å, and face 1 O at 1.53 to 1.69 Å (O–H···O 171 to 174°). Se1 and Se2 have 3 O at 1.68 to 1.84 Å [SeO₃ trigonal pyramid]. O1 and O2 have 1 H at 1.53 Å on another atom, 1 Se at 1.71 to 1.72 Å and 1 Li at 2.09 to 2.13 Å. O3 has 1 Se at 1.68 Å and 1 Li at 2.16 Å. O4, O5 and O6 have 1 H at 1.01 to 1.04 Å, 1 Se at 1.80 to 1.84 Å and 1 Li at 2.07 to 2.22 Å.", "Formation energy: −1.137 eV per atom, from bcc Li (space group Im-3m), H₂ molecules, trigonal Se (space group P3_121) and O₂ molecules.", "Magnetism: no moments survive from a start with parallel spins.", "Band gap (optB88-vdW): 4.18 eV, indirect, from the zone-boundary point k = (0.5, 0, 0) to the zone-boundary point k = (0.5, 0.5, 0). The least direct gap is 4.25 eV, at the zone-boundary point k = (0.5, 0, 0). Here k is in the reciprocal axes of the conventional cell."]}, "run_times": {"this_calculation": ["The learned potential PET-MAD, first guess at the structure, which DFT may not use (24 atoms): 11 s on 4 vCPUs (Intel Xeon).", "VASP, optB88-vdW single point, 2 runs (24 atoms): 50 s (20 k-points, spin-polarised, light settings) and 87 s (80 k-points) on 32 vCPUs.", "The learned potential PET-OMat, finite-difference Hessian to precondition DFT's relaxation (24 atoms): 13 s on 4 vCPUs (Intel Xeon).", "VASP, optB88-vdW relaxation (24 atoms, 20 k-points, 5 steps): 2.3 min on 32 vCPUs (Intel Xeon).", "VASP, optB88-vdW single point with band energies (24 atoms, 40 k-points, bands at 167 k-points): 3.3 min on 32 vCPUs (AMD EPYC).", "Together these used 4.2 vCPU-hours."]}}